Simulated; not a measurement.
{"formula": "Mg3BN3", "space_group": "P6_3/mmc", "property": "point defect", "of": {"defect": "N on B's site"}, "method": {"name": "HSE06 supercell at one k-point, with the atoms held where r²SCAN left them after a search in PBEsol, and corrected for its size", "program": "VASP 6.6.1, with our DFT code for the band gap and the permittivities, and pydefect 0.10.1 for the correction", "known_error": "This sort of defect wasn't checked systematically, but donors' levels deeper than 0.1 eV were 0.3 eV from measured ones on average, and anion vacancies' 0.5 eV."}, "notes": ["Charges from +2 to −2 were calculated, in a supercell of 126 atoms whose images lie 10.6 Å apart. There, at one mean-value k-point, away from Γ, VASP relaxed 13 defect structures with PBEsol, and then, with r²SCAN, the best at each charge that the defect held. A relaxation stops, often at its first step in the second functional, once it is predicted to gain under 4 meV more in the first or 8 meV in the second, and that gain is counted. One that runs out of steps may have up to 50 meV left. The size correction (after Kumagai and Oba) uses a static permittivity of 6.3 to 13.6 by axis.", "Only the nearest neighbours are listed, so longer bonds may be left out.", "The remaining notes are on the crystal's structure and ground state.", "The gap in r²SCAN is typically 20 to 30% too narrow, by our tests."], "caution": "Some of these results are doubtful; see the notes after them.", "structure": {"cell": {"a": 3.535, "c": 16.006}, "sites": [["Mg", "2b", 0, 0, 0.25], ["Mg", "4f", "1/3", "2/3", 0.1227], ["B", "2a", 0, 0, 0], ["N", "2c", "1/3", "2/3", 0.25], ["N", "4e", 0, 0, 0.0837]], "relaxed_in": "r²SCAN", "starting_structure": "a measured one from the Crystallography Open Database"}, "values": {"host_band_gap_eV": 2.53, "stable_charges": [2, 1, 0, -1], "transition_levels": [{"charges": "+2/+1", "above_valence_band_eV": 0.5, "below_conduction_band_eV": 2.04}, {"charges": "+1/0", "above_valence_band_eV": 0.5, "below_conduction_band_eV": 2.04}, {"charges": "0/-1", "above_valence_band_eV": 2.41, "below_conduction_band_eV": 0.12}]}, "ground_state": {"method": "r²SCAN", "program": "our DFT code", "energy_above_hull_meV_per_atom": 16, "magnetic_order": "none"}, "notes_on_the_results": {"notes": ["VASP then ran HSE06 on four of the defect's structures and on the perfect cell, with the atoms held. Those are the states that were stable in r²SCAN or might become so, and the hybrid hasn't tested any other charge. The valence-band top is the perfect cell's highest level, moved by r²SCAN's step from its k-point to the true top, and the gap of 2.5 eV is HSE06's by our DFT code.", "As the Fermi level rises through the gap, the defect's charge goes from +2 to +1, then 0, then −1. (+2/+1) lies 0.50 eV above the valence-band top and 2.04 eV below the conduction-band bottom. (+1/0) lies 0.50 eV above the valence-band top and 2.04 eV below the conduction-band bottom. (0/−1) lies 2.41 eV above the valence-band top and 0.12 eV below the conduction-band bottom.", "Counting from the valence-band top, the study from r²SCAN's energies, in the same gap, has (+2/+1) at 0.45 eV; (+1/0) at 0.52 eV; (0/−1) at 2.35 eV.", "At a charge of +2, it has 2 N at 1.18 Å, where B had 2 N at 1.34 Å. At a charge of +1, with one unpaired electron and 92% of the atoms' spin on three N, it has 2 N at 1.26 Å, where B had 2 N at 1.34 Å, and lies 0.4 Å off the site. At a charge of 0, it has 2 N at 1.31 Å, where B had 2 N at 1.34 Å, and lies 0.6 Å off the site. At a charge of −1, with one unpaired electron and 62% of the atoms' spin on one N, it has 2 N at 1.41 Å, where B had 2 N at 1.34 Å, and lies 0.6 Å off the site.", "At a charge of +2, HSE06 leaves a force of 0.9 eV/Å, net of any in the perfect cell, on an atom, so that state might gain up to some tenths of an eV by relaxing.", "The charge +1 is stable by only 0.01 eV, which is within this method's error, so it may not be stable at all. HSE06 often makes so wide a gap too narrow, by a few tenths of an eV or, in the widest, by over 2 eV, so levels may lie further from one edge or both than is given, and one just inside the true gap may be missed.", "The remaining notes are on the crystal's structure and ground state.", "Only estimates put some other structures of this formula higher, so one may still be lower. They rest partly on a stored DFT result in our DFT code's r²SCAN+rVV10, shifted by a fit to the scale of our DFT code's r²SCAN, and partly on a structure that a learned potential relaxed, and DFT didn't."]}, "run_times": {"this_property": ["Our DFT code, r²SCAN single point (14 atoms, 98 k-points): 6 s on 4 vCPUs (AMD EPYC).", "Our DFT code, HSE06 single point (14 atoms, 98 k-points): 17 s on 16 vCPUs (AMD EPYC).", "Our DFT code, r²SCAN single point with band energies (14 atoms, 128 k-points, bands at 4 k-points): 8 s on 4 vCPUs (AMD EPYC).", "Our DFT code, r²SCAN DFPT Γ-point phonons, permittivity and Born charges with their ground state (14 atoms, 128 k-points, further k-points of its own for the field's response): 18 s on 16 vCPUs (AMD EPYC).", "pydefect, finite-size charge corrections, 17 runs: 2 to 5 s each on 4 vCPUs (AMD EPYC), summing to 59 s.", "Its runs, timed or not, include those on the perfect crystal, and the semilocal search for the defect's structures."]}}